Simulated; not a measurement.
{"material": "amorphous Si₇₄Zr₁₆B₁₀ oxide", "family": "silicate glasses and oxynitrides", "design": {"base": "Si", "second": "B", "second_percent": 10, "third": "Zr", "third_percent": 16, "fourth": null, "fourth_percent": 0, "nitrogen": 0}, "nominal_atomic_percent": {"B": 3.39, "O": 66.1, "Si": 25.08, "Zr": 5.42}, "method": "One cell of this glass, which learned potentials quenched from the melt and DFT then relaxed. One cell's values scatter about the glass's. Springs kept the hot anions from pairing. So fast a quench leaves more disorder than a real glass has, and the composition may really crystallise or unmix. VASP then calculated the cells in r²SCAN+rVV10 at one k-point, without spin. A learned potential proposes how the ions follow a strain or a field, and directions in which it slides are pinned. That can leave one cell's modulus a fifth too high. The moduli are Voigt's averages, an upper bound. Neighbours are counted within 1.32 times the cation's usual distance to its three nearest anions, and their means are over the cations. The mean bond length averages each kind of bond's median. The formation energy is from the elements' crystals and molecules, with no correction. The electrons' responses are plain r²SCAN's. The spectrum is of independent electrons on a finer mesh, with the empty bands raised by HSE06's shift. Tauc's line is fitted where α is 30,000 to 200,000 per cm, and no gap is given where it ends well below the cells' lowest transitions. The index is at 633 nm, from ε∞ in a finite field, with that spectrum's dispersion.", "check_against_measurements": {"summary": "Against measurements on dense films and bulk glasses of oxides and oxynitrides, this method's mean error, and its root-mean-square error in a change, were: density 1% low and 5% (45 cases); Young's modulus 18% low and 21% (29 cases); index 1% high and 3% (34 cases); dielectric constant κ 3% low and 37% (76 cases); Tauc gap 13% low and 23% (31 cases, and 1 with no value). Over amorphous materials of all sorts, they were 1% high and 2% for 50 bond lengths, and 1% high and 13% for 53 coordination numbers. No formation energy or thermal conductivity was compared.", "properties": {"density": {"bar": "met", "least_change_taken_as_resolved": "12%"}, "Young's modulus": {"bar": "missed, with an error in a change of 21% (23% among films), against a bar of 11% and 64% for predicting no change", "least_change_taken_as_resolved": "26%"}, "refractive index": {"bar": "missed, with an error in a change of 4.1% among films, against a bar of 3.5% and 19% for predicting no change", "least_change_taken_as_resolved": "7%"}, "dielectric constant κ": {"bar": "missed, with an error in a change of 37% (45% among films), against a bar of 15% and 90% for predicting no change", "least_change_taken_as_resolved": "45%"}, "Tauc gap": {"bar": "missed, with an error in a change of 23%, against a bar of 9% and 39% for predicting no change", "least_change_taken_as_resolved": "26%"}, "mean bond length": {"bar": "missed, with an error in a change of 2.7% among films, against a bar of 2% and 22% for predicting no change", "least_change_taken_as_resolved": "4%"}, "mean coordination number": {"bar": "missed, with an error in a change of 13% (15% among films), against a bar of 10% and 69% for predicting no change", "least_change_taken_as_resolved": "17%"}}}, "caution": "Some of these results are doubtful; see the notes after them.", "atoms_in_the_cell": {"B": 2, "O": 65, "Si": 25, "Zr": 6}, "density_g_per_cm3": 2.579, "youngs_modulus_gpa": 51.585, "mean_coordination": 4.121, "mean_bond_length_angstrom": 1.698, "formation_energy_ev_per_atom": -3.033, "static_dielectric_constant": 5.349, "refractive_index": 1.551, "tauc_gap_ev": 5.947, "bulk_modulus_gpa": 26.04, "shear_modulus_gpa": 22.048, "electronic_dielectric_constant": 2.369, "hse06_gap_between_levels_at_gamma_ev": 6.098, "failures": [], "structure_from_the_learned_potential": {"cubic_cell_side_angstrom": 11.416, "positions_angstrom": {"B": [[10.041, 0.308, 8.532], [2.553, 8.139, 3.593]], "O": [[2.816, 0.845, 1.592], [7.11, 9.639, 1.537], [6.768, 8.948, 10.423], [7.125, 1.764, 10.816], [1.632, 8.711, 4.433], [1.013, 6.77, 6.052], [1.24, 0.913, 10.857], [1.007, 6.702, 8.96], [3.841, 4.829, 5.133], [4.401, 5.046, 2.571], [3.761, 2.519, 10.809], [2.211, 3.504, 1.757], [0.153, 1.43, 1.73], [1.899, 4.098, 6.758], [9.225, 8.728, 0.414], [11.32, 4.0, 3.283], [3.714, 2.297, 6.084], [3.801, 9.382, 8.975], [6.759, 6.423, 3.081], [5.974, 8.948, 5.256], [11.325, 8.273, 1.911], [1.815, 11.098, 8.64], [11.2, 3.491, 0.124], [7.737, 0.854, 1.739], [5.2, 1.201, 1.258], [7.452, 6.945, 0.349], [2.073, 9.076, 6.979], [4.71, 4.867, 11.388], [11.077, 1.193, 8.772], [4.638, 1.822, 8.415], [10.022, 5.431, 10.204], [10.171, 5.515, 1.429], [9.397, 3.068, 1.972], [9.265, 8.169, 8.352], [10.942, 8.824, 6.196], [2.476, 8.407, 2.249], [3.583, 7.318, 4.029], [8.981, 5.188, 3.724], [10.275, 10.613, 7.822], [6.303, 3.344, 1.421], [3.864, 4.391, 8.978], [10.352, 4.637, 7.731], [1.538, 8.36, 11.174], [0.943, 5.828, 11.416], [5.826, 0.811, 6.092], [2.08, 2.329, 8.837], [3.21, 6.721, 10.266], [7.362, 10.955, 3.859], [1.966, 5.498, 3.406], [4.224, 10.255, 0.399], [2.07, 3.036, 4.316], [7.968, 7.079, 5.287], [7.966, 5.432, 8.653], [9.494, 10.288, 2.431], [4.489, 10.859, 3.091], [4.875, 7.569, 0.893], [1.056, 10.441, 1.24], [8.904, 3.15, 9.445], [6.648, 7.827, 7.446], [8.385, 9.462, 6.28], [3.748, 11.129, 6.905], [9.032, 7.757, 2.964], [8.789, 0.573, 9.025], [9.654, 1.409, 11.321], [5.528, 6.649, 9.618]], "Si": [[9.803, 8.749, 1.957], [1.266, 8.864, 1.29], [7.6, 8.572, 0.383], [1.198, 1.025, 9.257], [3.537, 5.71, 3.789], [1.496, 3.974, 3.125], [10.448, 2.314, 0.963], [6.711, 1.841, 0.974], [7.235, 8.323, 6.035], [4.509, 1.183, 6.925], [1.323, 0.577, 0.998], [7.948, 10.799, 2.384], [9.714, 9.226, 7.197], [2.89, 3.579, 5.608], [9.308, 4.624, 8.96], [9.921, 4.467, 2.649], [8.186, 6.622, 3.76], [1.597, 6.918, 10.423], [8.598, 1.741, 10.132], [4.374, 5.586, 9.968], [2.875, 10.134, 7.896], [3.6, 2.773, 9.24], [4.186, 11.334, 1.583], [10.928, 5.083, 0.067], [1.059, 8.377, 5.929]], "Zr": [[5.653, 10.78, 4.716], [4.655, 8.657, 10.649], [4.1, 3.237, 1.17], [7.539, 7.293, 9.049], [5.905, 6.024, 1.363], [0.696, 5.467, 7.434]]}}, "structure_relaxed_by_dft": {"cubic_cell_side_angstrom": 11.417, "positions_angstrom": {"B": [[10.03, 0.304, 8.531], [2.557, 8.151, 3.588]], "O": [[2.812, 0.846, 1.604], [7.113, 9.639, 1.545], [6.757, 8.949, 10.432], [7.121, 1.773, 10.819], [1.637, 8.721, 4.432], [1.01, 6.768, 6.039], [1.239, 0.936, 10.871], [1.017, 6.707, 8.952], [3.859, 4.837, 5.122], [4.398, 5.056, 2.557], [3.748, 2.513, 10.811], [2.202, 3.501, 1.754], [0.145, 1.431, 1.745], [1.934, 4.106, 6.773], [9.221, 8.724, 0.408], [11.325, 3.995, 3.288], [3.748, 2.301, 6.072], [3.793, 9.367, 8.969], [6.764, 6.406, 3.079], [5.975, 8.929, 5.235], [11.326, 8.262, 1.9], [1.804, 11.084, 8.677], [11.205, 3.487, 0.121], [7.731, 0.854, 1.736], [5.198, 1.213, 1.259], [7.458, 6.937, 0.342], [2.047, 9.083, 6.983], [4.703, 4.866, 11.384], [11.069, 1.184, 8.787], [4.627, 1.818, 8.421], [10.037, 5.439, 10.204], [10.184, 5.518, 1.429], [9.393, 3.077, 1.967], [9.263, 8.16, 8.342], [10.928, 8.819, 6.18], [2.48, 8.422, 2.242], [3.588, 7.329, 4.024], [8.999, 5.198, 3.732], [10.259, 10.609, 7.816], [6.303, 3.361, 1.42], [3.857, 4.39, 8.976], [10.359, 4.632, 7.733], [1.541, 8.361, 11.169], [0.962, 5.818, 11.409], [5.839, 0.779, 6.116], [2.064, 2.33, 8.833], [3.218, 6.721, 10.269], [7.382, 10.958, 3.867], [1.968, 5.505, 3.407], [4.219, 10.267, 0.398], [2.082, 3.046, 4.323], [7.975, 7.075, 5.294], [7.969, 5.435, 8.658], [9.505, 10.29, 2.418], [4.498, 10.868, 3.091], [4.891, 7.561, 0.884], [1.047, 10.442, 1.225], [8.916, 3.159, 9.471], [6.631, 7.818, 7.451], [8.368, 9.46, 6.28], [3.715, 11.142, 6.92], [9.022, 7.764, 2.964], [8.774, 0.576, 9.026], [9.653, 1.401, 11.327], [5.536, 6.639, 9.615]], "Si": [[9.804, 8.744, 1.952], [1.264, 8.868, 1.285], [7.594, 8.569, 0.39], [1.188, 1.024, 9.269], [3.543, 5.722, 3.783], [1.5, 3.976, 3.129], [10.447, 2.313, 0.964], [6.711, 1.853, 0.979], [7.227, 8.31, 6.04], [4.512, 1.174, 6.929], [1.316, 0.583, 1.008], [7.958, 10.804, 2.384], [9.707, 9.225, 7.187], [2.916, 3.585, 5.61], [9.314, 4.629, 8.966], [9.929, 4.47, 2.654], [8.188, 6.621, 3.765], [1.607, 6.918, 10.42], [8.597, 1.743, 10.138], [4.378, 5.584, 9.961], [2.856, 10.133, 7.904], [3.586, 2.77, 9.241], [4.187, 11.347, 1.584], [10.941, 5.082, 0.066], [1.048, 8.381, 5.921]], "Zr": [[5.671, 10.772, 4.714], [4.645, 8.663, 10.657], [4.087, 3.241, 1.167], [7.538, 7.296, 9.055], [5.918, 5.998, 1.357], [0.704, 5.465, 7.428]]}}, "notes_on_the_results": {"known_limit": "Over the 6 cells of amorphous Si₇₄Zr₁₆B₁₀ oxide, 2 of the 20 B atoms have only two neighbours. The learned potential's fast quench often leaves such atoms, so boron's coordination here, and the properties that depend on it, needn't be a real glass's."}, "run_times": ["melt and quench on the learned potential PET-MAD-S 1.6, 6 runs (98 to 100 atoms): 3,098 to 3,326 s each on 4 vCPUs (Intel Xeon).", "r²SCAN+rVV10 relaxation in VASP, 6 runs (98 to 100 atoms): 312 to 757 s each on 16 vCPUs (AMD EPYC).", "r²SCAN response to a field in VASP, 4 runs (98 to 100 atoms): 918 to 2,392 s each on 16 vCPUs (AMD EPYC, Intel Xeon).", "r²SCAN+rVV10 force constants in VASP, 4 runs (98 to 100 atoms): 479 to 672 s each on 16 vCPUs (AMD EPYC, Intel Xeon).", "r²SCAN+rVV10 elastic constants in VASP, 6 runs (98 to 100 atoms): 685 to 1,721 s each on 16 vCPUs (AMD EPYC, Intel Xeon).", "HSE06 levels in VASP, 4 runs (98 to 100 atoms): 134 to 188 s each on 16 vCPUs (AMD EPYC, Intel Xeon).", "r²SCAN optical spectrum in VASP, 4 runs (98 to 100 atoms): 443 to 1,215 s each on 16 vCPUs (AMD EPYC, Intel Xeon).", "r²SCAN response to a field in VASP (again, by damped steps, as the Born charges had missed their sum rule) (100 atoms): 1,841 s on 16 vCPUs (Intel Xeon)."]}